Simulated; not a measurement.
{"what": "The passage of one O atom through monolayer 1H-WSe₂ with one Se vacancy in the upper face.", "series": ["Non-metal atoms through monolayer 1H-WSe₂ with one Se vacancy in the upper face (the atom changes)", "O atoms through openings in monolayer 1H-WSe₂ (the opening changes)", "O atoms through sheets with one chalcogen vacancy in the upper face (the sheet changes)"], "method": "Plane-wave PAW DFT in VASP 6.6.1, with Gaussian smearing of 0.01 eV, and a correction of the energy for the cell's dipole. Structures, and every value that names no other method, are from r²SCAN+rVV10 on Γ alone, at its own lattice constant. Structures, paths and vibrations are on quicker settings (450 eV, coarser grids and softer datasets), and the values under energies are single points at 500 eV. At each minimum and top the next lower total moment was tried too. So was the next higher, if the free guest and the empty sheet have that much, if moments were opposed, or if the gap for turning a spin was under 1.2 eV. Where a low-lying state had two or more unpaired electrons on separate atoms, one start with those opposed was tried as well. The values of HSE06+D3(BJ), rev-vdW-DF2, RPBE+D3(0) are single points at those structures, from r²SCAN+rVV10's lowest spin state and any of another total within 0.4 eV, and not their own minima or saddles. D3 is added by the library dftd3, with no three-body term. Each value under energies includes the change that r²SCAN+rVV10 gave on a shifted 2×2 k-mesh. The periodic cell is neutral, with one guest, and the sheet free-standing, with no substrate or field. Spin is collinear, with no spin–orbit coupling. Energies are static, with no zero-point or thermal terms, except where they say so.", "search": "The learned potential PET-MAD-S 1.6 proposed the structures: it dropped the atom on up to ten spots of each face (or of one, where they're alike) and put it at 16 random places in the sheet, all within 2.5 Å of the defect's middle, and relaxed 14 ways through, of which 1 had its minima relaxed in DFT. The minima and tops given here were then relaxed in r²SCAN+rVV10, with every atom free and the cell fixed, by our own optimiser. A hop's images were roughly relaxed across it, each with a spring to its proposed place, and its saddle was then converged with no spring. A saddle's order was tested only in the guest's own vibrations. The atom was also dropped into the widest channel in r²SCAN+rVV10 itself, and straight over the potential's best landing if that lay within the sheet and no other drop had reached it. The path is the lowest over all those hops, which may be joined through copies by symmetry. Hops that looked far lower than the highest weren't climbed. No path was tried on which the atom stays behind in place of one of the sheet's, or carries one away, so a lower route may exist.", "lab_check": "This kind missed its only measured barrier: r²SCAN+rVV10 gives 4.2 eV for H through flat graphene, four times the 1.0 eV that one lab infers for it (Sun et al., arXiv:1912.09220), perhaps of another process. H's binding to graphene is within 3% of a value inferred from its lifetime on graphite, and Si's bond in graphene's vacancy within 4% of its imaged length. Six of seven observed sites or moments are right. The exception is H on h-BN, which is seen on B in a thin film, and here rests unbonded. Nothing is checked for the chalcogenides, or for a barrier at a defect.", "known_errors": "The search can miss a lower path or minimum. Two random cases that were searched again, harder and from another seed, gave the same within 1 meV, which is too few to say how often. The cell's size is still untested for atoms. The other functionals are at the main one's lattice constant, so part of their spread is strain. In graphene and h-BN, RPBE gains about 0.8 eV for each Å by which the sheet's bonds lengthen in all, which can be most of a low barrier, and rev-vdW-DF2 a third of that. ", "definitions": "A minimum counts if the guest has pulled none of the sheet's atoms from its place and lies within 3.3 Å of the defect's axis, or else only where no other was found. A landing is the lowest such one that an atom dropped from that side relaxed into, which can lie within the sheet, or any lower one on the paths at over 2.2 Å from the middle on that side, if the way from there has the same top. A barrier is the path's top over that landing, so it leaves out the energy to get away again afterwards. The binding energy is the free atom's and the empty sheet's, less that of the deepest minimum that counts, which needn't lie on the path. A height is over the sheet's middle plane, as that lies about the atom.", "doubts": ["Some of these results are doubtful; see the notes after them."], "empty_sheet": {"cell": "W27Se53", "lattice_constant_A": 3.304, "faces_are_alike": false, "widest_straight_channel_radius_to_the_nuclei_A": 1.82, "cell_moment_muB": 0, "gap_between_the_cells_levels_at_Γ_eV": {"r²SCAN+rVV10": 1.35, "HSE06+D3(BJ)": 1.74}, "about": "It was relaxed from the lowest form that an earlier search, in our DFT code, had found from starts near the plain cut. One whose atoms have hopped to other sites could be lower.", "largest_move_as_the_opening_relaxed_A": 0.2}, "free_atom_moment_muB": {"r²SCAN+rVV10": 2.0, "HSE06+D3(BJ)": 2.0, "rev-vdW-DF2": 2.0, "RPBE+D3(0)": 2.0}, "outcome": "The highest hop stays outside the sheet, on one face, so the crossing itself is easier than the barrier.", "energies": {"barrier_from_above_eV": {"r²SCAN+rVV10": 6.52, "HSE06+D3(BJ)": 6.63, "rev-vdW-DF2": 6.2, "RPBE+D3(0)": 5.96}, "barrier_from_below_eV": {"r²SCAN+rVV10": 1.45, "HSE06+D3(BJ)": 1.63, "rev-vdW-DF2": 1.27, "RPBE+D3(0)": 1.37}, "binding_energy_eV": {"r²SCAN+rVV10": 7.4, "HSE06+D3(BJ)": 7.14, "rev-vdW-DF2": 7.58, "RPBE+D3(0)": 7.0}, "top_over_the_free_atom_eV": {"r²SCAN+rVV10": -0.88, "HSE06+D3(BJ)": -0.51, "rev-vdW-DF2": -1.38, "RPBE+D3(0)": -1.04}, "deepest_minimum_over_half_a_molecule_of_O₂_eV": {"r²SCAN+rVV10": -4.6, "HSE06+D3(BJ)": -4.46, "rev-vdW-DF2": -4.52, "RPBE+D3(0)": -4.12}, "top_over_half_a_molecule_of_O₂_eV": {"r²SCAN+rVV10": 1.93, "HSE06+D3(BJ)": 2.17, "rev-vdW-DF2": 1.68, "RPBE+D3(0)": 1.84}, "deepest_minimum_over_an_adatom_on_the_perfect_sheet_eV": {"r²SCAN+rVV10": -5.03, "HSE06+D3(BJ)": -4.98, "rev-vdW-DF2": -4.87, "RPBE+D3(0)": -4.52}, "top_over_an_adatom_on_the_perfect_sheet_eV": {"r²SCAN+rVV10": 1.5, "HSE06+D3(BJ)": 1.66, "rev-vdW-DF2": 1.34, "RPBE+D3(0)": 1.45}}, "agreement": {"barrier_from_above": "The 4 functionals span 0.67 eV (10% of r²SCAN+rVV10's value), and agree on the sign.", "binding_energy": "The 4 functionals span 0.58 eV (8% of r²SCAN+rVV10's value), and agree on the sign.", "top_over_the_free_atom": "The 4 functionals span 0.87 eV (99% of r²SCAN+rVV10's value), and agree on the sign."}, "the_guest's_vibrations_per_cm": {"about": "Harmonic, and negative where imaginary. The sheet is held still, so the top's lowest, which is taken as the one along the path, can be real. Those under about 100, or 200 for H, are within the noise.", "at_the_landing_from_above": [480, 489, 516], "at_the_top": [-134, 76, 679]}, "what_zero_point_energy_would_add_to_the_barrier_eV": -0.05, "rates": {"about": "Passages a second of an atom at the upper landing, by harmonic transition-state theory with no tunnelling: the prefactor times exp(−barrier/kT). The prefactor has only the guest's own vibrations and zero-point energy, with the sheet held still and soft or imaginary modes taken as at least 50 cm⁻¹, so it's rough, by a factor of ten or more. It leaves out getting away on the far side, and the atom's leaving, pairing or etching the sheet by easier ways.", "at_25_C": {"log10_of_the_prefactor_per_s": 14.0, "log10_of_the_rate_per_s": {"r²SCAN+rVV10": -96.3, "HSE06+D3(BJ)": -98.1, "rev-vdW-DF2": -90.8, "RPBE+D3(0)": -86.8}, "spread_in_decades": 11.3}, "at_400_C": {"log10_of_the_prefactor_per_s": 13.9, "log10_of_the_rate_per_s": {"r²SCAN+rVV10": -34.9, "HSE06+D3(BJ)": -35.8, "rev-vdW-DF2": -32.6, "RPBE+D3(0)": -30.8}, "spread_in_decades": 5.0}}, "landing_from_above": {"height_A": 0.99, "nearest_neighbours_A": {"W": [2.07, 2.07, 2.07]}, "moment_in_the_guest's_paw_sphere_muB": 0.0, "guest_bader_charge_e": -1.11, "largest_move_of_a_sheet_atom_A": 0.03, "cell_moment_muB": 0, "gap_between_the_cells_levels_at_Γ_eV": {"r²SCAN+rVV10": 1.65, "HSE06+D3(BJ)": 2.0}}, "landing_from_below": {"height_A": -3.3, "nearest_neighbours_A": {"Se": [1.66]}, "moment_in_the_guest's_paw_sphere_muB": 0.0, "guest_bader_charge_e": -0.93, "largest_move_of_a_sheet_atom_A": 0.2, "cell_moment_muB": 0, "gap_between_the_cells_levels_at_Γ_eV": {"r²SCAN+rVV10": 1.27, "HSE06+D3(BJ)": 1.66}}, "top_of_the_path": {"height_A": -2.87, "nearest_neighbours_A": {"Se": [1.72]}, "moment_in_the_guest's_paw_sphere_muB": 0.0, "guest_bader_charge_e": -0.98, "largest_move_of_a_sheet_atom_A": 0.52, "cell_moment_muB": 0, "gap_between_the_cells_levels_at_Γ_eV": {"r²SCAN+rVV10": 0.94, "HSE06+D3(BJ)": 1.49}, "energy_of_deforming_the_sheet_alone_eV": 0.92}, "path": {"about": "From above to below, in r²SCAN+rVV10 on the quicker settings and the coarser mesh. Energies count from the landing from above, and the images' include the smearing's entropy. Images are only roughly relaxed, on springs, and can lie a few per cent over a saddle. Of two humps in a hop that mirror each other only one was climbed.", "steps": [{"minimum_eV": 0.0, "height_A": 0.99, "nearest_neighbours_A": {"W": [2.07, 2.07, 2.07]}}, {"hop": "climbed", "top_eV": 6.4, "images_height_A": [0.99, 0.81, 0.4, 0.13, -0.29, -0.81, -1.29, -1.9, -2.02, -2.17], "images_eV": [0.0, 1.0, 3.14, 4.47, 5.4, 6.43, 6.3, 6.4, 6.1, 5.85], "images_cell_moment_muB": [0.0, 0.0, 0.0, 0.0, 0.0, 0.0, 0.0, 0.0, 0.0, 0.0], "its_dips_relaxed": [{"minimum_eV": 6.27, "height_A": -1.32, "nearest_neighbours_A": {"Se": [1.82], "W": [2.02, 2.15]}}]}, {"minimum_eV": 5.85, "height_A": -2.17, "nearest_neighbours_A": {"Se": [1.74], "W": [2.11]}}, {"hop": "climbed", "top_eV": 6.57, "images_height_A": [-2.17, -2.87, -3.2, -3.26, -3.3], "images_eV": [5.85, 6.57, 5.8, 5.26, 5.11], "images_cell_moment_muB": [0.0, 0.0, 0.0, 0.0, 0.0]}, {"minimum_eV": 5.11, "height_A": -3.3, "nearest_neighbours_A": {"Se": [1.66]}}], "crosses_this_far_from_the_axis_A": 1.0}, "structures": {"about": "Cartesian positions in Å, from r²SCAN+rVV10, of the guest and then of 24 of the sheet's atoms about its way.", "cell": [[14.869, 8.585, 0.0], [-14.869, 8.585, 0.0], [0.0, 0.0, 17.0]], "empty": ["W 3.27 -1.89 -0.04", "W 1.53 0.89 -0.10", "Se 3.18 0.00 1.61", "Se 3.29 0.02 -1.70", "Se -4.94 2.85 1.68", "W -1.53 0.89 -0.10", "Se 0.00 0.00 -1.87", "W -3.29 3.79 0.00", "Se -1.59 2.75 1.61", "Se -1.66 2.84 -1.70", "W 0.00 3.77 -0.04", "Se 1.59 2.75 1.61", "Se 1.66 2.84 -1.70", "W 3.29 3.79 0.00", "W -1.64 -4.75 0.00", "W -3.27 -1.89 -0.04", "Se -1.59 -2.76 1.61", "Se -1.62 -2.86 -1.70", "W 0.00 -1.77 -0.10", "Se 1.59 -2.76 1.61", "Se 1.62 -2.86 -1.70", "W -4.93 0.96 0.00", "Se -3.18 0.00 1.61", "Se -3.29 0.02 -1.70"], "landing_from_above": ["O 0.00 0.00 0.94", "W 3.28 -1.90 -0.03", "W 1.55 0.90 -0.09", "Se 3.21 0.01 1.62", "Se 3.30 0.01 -1.69", "Se -4.94 2.85 1.67", "W -1.55 0.90 -0.10", "Se 0.00 0.00 -1.90", "W -3.30 3.79 0.00", "Se -1.61 2.77 1.62", "Se -1.66 2.85 -1.69", "W 0.00 3.79 -0.03", "Se 1.61 2.77 1.62", "Se 1.66 2.85 -1.69", "W 3.30 3.79 0.00", "W -1.64 -4.75 0.00", "W -3.28 -1.90 -0.03", "Se -1.59 -2.78 1.62", "Se -1.64 -2.87 -1.69", "W 0.00 -1.79 -0.09", "Se 1.59 -2.78 1.62", "Se 1.64 -2.87 -1.69", "W -4.93 0.96 0.00", "Se -3.21 0.01 1.62", "Se -3.30 0.01 -1.69"], "landing_from_below": ["O 0.00 0.00 -3.33", "W 3.26 -1.88 -0.03", "W 1.61 0.93 -0.08", "Se 3.21 0.00 1.63", "Se 3.30 0.02 -1.71", "Se -4.94 2.85 1.67", "W -1.61 0.93 -0.08", "Se 0.00 0.00 -1.67", "W -3.29 3.80 0.00", "Se -1.60 2.78 1.63", "Se -1.67 2.85 -1.71", "W 0.00 3.77 -0.03", "Se 1.61 2.78 1.63", "Se 1.67 2.85 -1.71", "W 3.29 3.80 0.00", "W -1.65 -4.75 0.00", "W -3.26 -1.88 -0.03", "Se -1.61 -2.78 1.63", "Se -1.63 -2.87 -1.71", "W 0.00 -1.86 -0.08", "Se 1.61 -2.78 1.63", "Se 1.63 -2.87 -1.71", "W -4.93 0.95 0.00", "Se -3.21 0.00 1.63", "Se -3.30 0.02 -1.71"], "top_of_the_path": ["O -0.98 0.57 -2.95", "W 3.26 -1.88 -0.05", "W 1.51 0.91 -0.17", "Se 3.15 0.02 1.58", "Se 3.34 0.04 -1.71", "Se -4.94 2.85 1.70", "W -1.48 0.86 -0.17", "Se 0.35 -0.20 -2.19", "W -3.30 3.80 0.02", "Se -1.59 2.70 1.58", "Se -1.70 2.85 -1.69", "W -0.01 3.76 -0.06", "Se 1.58 2.74 1.59", "Se 1.66 2.86 -1.74", "W 3.28 3.79 0.00", "W -1.64 -4.74 0.00", "W -3.26 -1.88 -0.06", "Se -1.58 -2.73 1.59", "Se -1.65 -2.87 -1.74", "W -0.03 -1.77 -0.17", "Se 1.56 -2.74 1.58", "Se 1.64 -2.91 -1.71", "W -4.95 0.96 0.02", "Se -3.13 0.03 1.58", "Se -3.31 0.05 -1.69"]}, "notes_on_the_results": {"doubts": ["1 of the proposed minima didn't relax in DFT, and could be lower."]}, "run_times": ["r²SCAN+rVV10 relaxations of the perfect sheet's unit in VASP, at eight lattice constants (3 atoms): 619 s on 32 vCPUs (AMD EPYC).", "r²SCAN+rVV10 relaxation in VASP, with any trials of other spin states, 10 runs (80 to 81 atoms): 570 to 24,161 s each on 32 vCPUs (AMD EPYC, Intel Xeon).", "a search for resting places and paths, by the learned potential PET-MAD-S 1.6 (81 atoms): 1,260 s on 8 vCPUs (AMD EPYC).", "r²SCAN+rVV10 relaxation of one image across its path, in VASP, 12 runs (81 atoms): 1,908 to 14,460 s each on 16 vCPUs (AMD EPYC, Intel Xeon).", "r²SCAN+rVV10 search for a saddle in VASP, which didn't settle (81 atoms): 10,412 s on 32 vCPUs (Intel Xeon).", "r²SCAN+rVV10 search for a saddle in VASP, with the guest's vibrations and any trials of other spin states there, 2 runs (81 atoms): 2,622 to 2,911 s each on 32 vCPUs (AMD EPYC).", "single points in VASP, with any trials of other spin states, by r²SCAN+rVV10, rev-vdW-DF2, RPBE+D3(0), 5 runs (1 to 81 atoms): 712 to 8,511 s each on 16 vCPUs (AMD EPYC, Intel Xeon).", "single points in VASP, with any trials of other spin states, by r²SCAN+rVV10, HSE06+D3(BJ), 4 runs (80 to 81 atoms): 3,101 to 5,764 s each on 32 vCPUs (AMD EPYC, Intel Xeon).", "single points in VASP, with any trials of other spin states, by r²SCAN+rVV10 (80 atoms): 929 s on 16 vCPUs (AMD EPYC).", "the guest's vibrations by finite differences, in r²SCAN+rVV10, in VASP (81 atoms): 2,134 s on 16 vCPUs (AMD EPYC).", "single points of the free guest in VASP, with no result as it ran out of memory: 598 s on 8 vCPUs (AMD EPYC).", "single points in VASP, with any trials of other spin states, by r²SCAN+rVV10, HSE06+D3(BJ), 2 runs (1 to 2 atoms): 628 to 750 s each on 8 vCPUs (AMD EPYC).", "single points in VASP, with any trials of other spin states, by r²SCAN+rVV10 (1 atoms): 135 s on 8 vCPUs (AMD EPYC).", "r²SCAN+rVV10 relaxation in VASP, with any trials of other spin states (2 atoms): 500 s on 8 vCPUs (AMD EPYC).", "single points in VASP, with any trials of other spin states, by r²SCAN+rVV10, rev-vdW-DF2, RPBE+D3(0) (2 atoms): 1,079 s on 8 vCPUs (AMD EPYC)."]}